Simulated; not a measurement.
{"formula": "CoMn2V3(PO4)6", "space_group": "P1", "property": "effective masses", "method": {"name": "r²SCAN+U without spin–orbit coupling or phonons, as the bare bands' conductivity masses, averaged over each edge's carriers at 300 K", "program": "The DFT code and BoltzTraP2 26.3.1"}, "notes": ["A carrier's mass is the harmonic mean over directions.", "The distance to the next band is the least at one k-point, among the states within 0.1 eV of the edge.", "The moments are held in their order, which a real crystal may have lost at 300 K. Another order, even of nearly the same energy, can halve or double a heavy mass.", "Values are capped at 50 mₑ. A heavier mass is only rough, and the interpolation's noise can make it far too light.", "These masses can depend strongly on the U, and with the same U two codes differed by a quarter in one of our tests. Real carriers in such a crystal may hop as small polarons, which are left out.", "The remaining notes are on the crystal's structure and ground state.", "In our tests on oxides, the gap in r²SCAN with a U missed measured ones by 0.5 eV on average, and was about as often too wide as too narrow.", "r²SCAN+U can choose the wrong magnetic order, or give one to a crystal that really has none.", "With a U, an order of the d orbitals can distort a crystal far more than it really does."], "caution": "Some of these results are doubtful; see the notes after them.", "structure": {"cell": {"a": 8.488, "b": 8.49, "c": 8.491, "alpha": 60.39, "beta": 60.39, "gamma": 60.33}, "sites": [["Co", "1a", 0, 0, 0], ["Mn", "1a", 0.1425, 0.1373, 0.137], ["Mn", "1a", 0.6416, 0.6391, 0.6402], ["V", "1a", 0.2872, 0.2837, 0.2835], ["V", "1a", 0.4984, 0.4948, 0.4956], ["V", "1a", 0.7894, 0.7867, 0.7862], ["P", "1a", 0.1017, 0.6781, 0.3963], ["P", "1a", 0.1885, 0.5982, 0.893], ["P", "1a", 0.3983, 0.0991, 0.6783], ["P", "1a", 0.6016, 0.8916, 0.1856], ["P", "1a", 0.682, 0.3958, 0.0993], ["P", "1a", 0.8969, 0.1839, 0.5973], ["O", "1a", 0.0216, 0.6379, 0.8357], ["O", "1a", 0.065, 0.1925, 0.4033], ["O", "1a", 0.1022, 0.8675, 0.2348], ["O", "1a", 0.1386, 0.5164, 0.3352], ["O", "1a", 0.1682, 0.7563, 0.9386], ["O", "1a", 0.1976, 0.4039, 0.0617], ["O", "1a", 0.2355, 0.1021, 0.8666], ["O", "1a", 0.2556, 0.6215, 0.4771], ["O", "1a", 0.3381, 0.1357, 0.5158], ["O", "1a", 0.3853, 0.5593, 0.7305], ["O", "1a", 0.4081, 0.0608, 0.1931], ["O", "1a", 0.4803, 0.2519, 0.6213], ["O", "1a", 0.5205, 0.3346, 0.1358], ["O", "1a", 0.5606, 0.902, 0.6982], ["O", "1a", 0.5636, 0.7294, 0.3821], ["O", "1a", 0.6252, 0.4771, 0.2528], ["O", "1a", 0.6421, 0.834, 0.0182], ["O", "1a", 0.7009, 0.5586, 0.9026], ["O", "1a", 0.7336, 0.3801, 0.5611], ["O", "1a", 0.7596, 0.9378, 0.1651], ["O", "1a", 0.8387, 0.0165, 0.638], ["O", "1a", 0.8714, 0.234, 0.1007], ["O", "1a", 0.905, 0.6969, 0.5594], ["O", "1a", 0.9444, 0.1613, 0.7552]], "relaxed_in": "r²SCAN+U (U = 2.3 eV on Co, 1.7 eV on Mn and 1 eV on V)", "starting_structure": "a calculated one from the Materials Project"}, "values": {"electron_mass_mₑ": 7.7, "electron_masses_by_direction_mₑ": {"at 17° from c": 4.5, "at 17° from [1−10]": 6.0, "along [11−1]": "over 50"}, "electron_density_of_states_mass_mₑ": 6.0, "effective_density_of_conduction_states_at_300_K_per_cm3": 3.7e+20, "distance_to_the_next_conduction_band_of_its_spin_eV": 0.01, "hole_mass_mₑ": "over 50", "hole_masses_by_direction_mₑ": {"at 8° from [11−1]": "over 50", "at 9° from [1−10]": "over 50", "at 9° from c": "over 50"}, "hole_density_of_states_mass_mₑ": 16, "effective_density_of_valence_states_at_300_K_per_cm3": 1.6e+21, "distance_to_the_next_valence_band_of_its_spin_eV": 0.19}, "ground_state": {"method": "r²SCAN+U", "program": "dft", "energy_above_hull_meV_per_atom": 24, "magnetic_order": "antiferromagnetic", "kind_of_order_is_decided_in_this_method": false}, "notes_on_the_results": {"notes": ["Electrons: 4.52 mₑ at 17° from c, 6.00 at 17° from [1−10] and 910 along [11−1], with a harmonic mean of 7.72. Their density-of-states mass, with all bands and valleys, is 5.98 mₑ. At the edge's own wavevector, the next band of its spin lies 0.06 eV higher. Among the states within 0.1 eV of the edge, that vertical distance falls to about 0.01 eV.", "Holes: 320 mₑ at 8° from [11−1], 340 at 9° from [1−10] and 1600 at 9° from c, with a harmonic mean of 440. Their density-of-states mass, with all bands and valleys, is 16.1 mₑ. At the edge's own wavevector, the next band of its spin lies 0.20 eV lower. Among the states within 0.1 eV of the edge, that vertical distance falls to about 0.19 eV.", "The gap of these bands, 0.59 eV, is well under HSE06's, 1.36, but HSE06 can overstate the gaps of such compounds, so either may be the nearer.", "The real crystal may be a metal, without these band edges.", "The magnetic cell is twice as large as the crystal's primitive cell. That folds the bands, so the next band can be the same one, brought from another wavevector.", "The remaining notes are on the crystal's structure and ground state.", "The crystal's structure is within 0.1 Å of space group R3.", "The crystal's relaxation began in space group R3 with 36 atoms in the primitive cell, and didn't keep that symmetry.", "The magnetic order is undecided, since the lowest states are too close to rank with confidence."], "on_the_method": {"known_error": "We have no test on magnets or on bands as narrow as its electrons' and holes', whose masses depend strongly on the functional and the U, and whose real carriers often hop as small polarons."}}, "run_times": {"this_property": ["r²SCAN+U single point with band energies, 8 runs (72 atoms, 72 k-points, spin-polarised): from 2.8 min (bands at 9 k-points) to 11 min (bands at 160 k-points) on 16 vCPUs (AMD EPYC), summing to 60 min.", "BoltzTraP2, band interpolation and Boltzmann transport (72 atoms, 18 bands, 252 irreducible k-points): 4 s on 4 vCPUs (AMD EPYC).", "Together these used 16 vCPU-hours."]}}